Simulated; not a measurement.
{"formula": "SiO2", "space_group": "P6_322", "property": "effective masses", "method": {"name": "r²SCAN without spin–orbit coupling or phonons, as the bare bands' conductivity masses, averaged over each edge's carriers at 300 K", "program": "The DFT code and BoltzTraP2 26.3.1", "known_error": "In our tests against HSE06 with spin–orbit coupling, r²SCAN's mean masses were 8% off for the electrons of 12 semiconductors and 13% off for the holes of nine, which were mostly too light."}, "notes": ["A carrier's mass is the harmonic mean over directions.", "The distance to the next band is the least at one k-point, among the states within 0.1 eV of the edge.", "Coordinates of k are in the reciprocal axes of the conventional cell.", "The remaining notes are on the crystal's structure and ground state.", "The gap in r²SCAN is typically 20 to 30% too narrow, by our tests."], "caution": "The crystal's structure or ground state is in some doubt; see the notes after the results.", "values": {"electron_mass_mₑ": 0.58, "electron_masses_by_direction_mₑ": {"in the ab plane": 0.58, "along c": 0.58}, "electron_density_of_states_mass_mₑ": 0.57, "effective_density_of_conduction_states_at_300_K_per_cm3": 1.1e+19, "conduction_bottom_at": "Γ", "distance_to_the_next_conduction_band_eV": 1.83, "hole_mass_mₑ": 2.7, "hole_masses_by_direction_mₑ": {"in the ab plane": 5.0, "along c": 1.4}, "hole_density_of_states_mass_mₑ": 4.5, "effective_density_of_valence_states_at_300_K_per_cm3": 2.4e+20, "valence_top_at": "near k = (0, 0, 0.17)", "distance_to_the_next_valence_band_eV": 0.0}, "measured": ["Measured on SiO2 (amorphous): electron mass 0.5 m_e (film, tunnelling effective mass, thermally grown thin oxide, Fowler-Nordheim tunnelling)."], "structure": {"cell": {"a": 5.036, "c": 8.565}, "sites": [["Si", "4f", "1/3", "2/3", 0.063], ["O", "2c", "1/3", "2/3", 0.25], ["O", "6g", 0.4133, 0, 0]], "relaxed_in": "r²SCAN", "starting_structure": "a calculated one from the Materials Project"}, "ground_state": {"method": "r²SCAN", "program": "dft", "energy_above_hull_meV_per_atom": 13, "magnetic_order": "none"}, "notes_on_the_results": {"notes": ["The remaining notes are on the crystal's structure and ground state.", "The crystal lies 13 meV per atom above another structure of this formula, a measured one (COD 9005017) in space group P3_221."]}, "run_times": {"this_property": ["r²SCAN single point with band energies, 2 runs (12 atoms, 75 k-points): 4 s (bands at 1 k-point) and 11 s (bands at 30 k-points) on 4 vCPUs (AMD EPYC).", "r²SCAN single point with band energies, 5 runs (12 atoms, 75 k-points): from 6 s (bands at 187 k-points) to 21 s (bands at 320 k-points) on 16 vCPUs, summing to 62 s.", "BoltzTraP2, band interpolation and Boltzmann transport (12 atoms, 4 bands, 481 irreducible k-points): 26 s on 4 vCPUs (AMD EPYC).", "Together these used 19 vCPU-minutes."]}}